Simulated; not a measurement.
{"formula": "BaCd2Ti2O7", "space_group": "Imm2", "property": "orbital make-up of the electronic states", "method": {"name": "r²SCAN, with Löwdin's projections of the states", "program": "our DFT code", "known_error": "In our tests on 61 crystals, our DFT code and VASP agreed within 0.05 eV on a centre and 1 point on a share nine times in ten, but another choice of orbitals often changes a share by 10 to 60% of itself, and typically moves a centre by 0.1 eV, or by 0.3 for an early metal's d and 0.7 for a metal's p."}, "notes": ["Our DFT code projects the states on free atoms' orbitals, made orthogonal by Löwdin's method, and our own script averages over energy, so counts and shares are approximate.", "A shell's centre is the mean energy of the middle 80% of its filled states, over all its element's atoms, and its marks are the means around their 10% and 90% points. Its count includes its share of the bonds, so a formally empty shell has one too.", "What a shell has below the lowest energy that is counted, as in the 2s bands of N, O and F, is left out, so its count can be short.", "In our tests against measurement (in arXiv:1505.05245 and arXiv:2007.11150), r²SCAN put the d states of Zn and Cd 1.6 to 3.2 eV too high.", "Energies are from the valence-band top, and states are counted down to −12 eV, or −17 for Ba 5p and Cd 4d. A shell may have gaps between its marks, so its centre is a mean and needn't be a level. Weight in a distant band can pull a mark far out, and the centre too.", "The shares of the highest filled and the lowest empty state are means over any states that are degenerate with them. Those within 0.3 eV can differ, since a flatter band nearby can outweigh that state.", "The empty d shell of Ba is projected on for the shares, and not for the counts.", "The d shell of Ba is wide enough to take in part of the neighbours' states, so its weight in the filled states can be too high.", "These states are calculated without spin–orbit coupling, which would split Ba 5p.", "The remaining notes are on the crystal's structure and ground state.", "The gap in r²SCAN is typically 20 to 30% too narrow, by our tests."], "caution": "Some of these results are doubtful; see the notes after them.", "values": {"filled_shells": {"Ba 5p": {"electrons_per_atom": 5.9, "centre_eV": -10.76, "lower_mark_eV": -11.0, "upper_mark_eV": -9.5}, "Cd 4d": {"electrons_per_atom": 9.9, "centre_eV": -7.05, "lower_mark_eV": -7.5, "upper_mark_eV": -5.2}, "Ti 3d": {"electrons_per_atom": 2.0, "centre_eV": -3.26, "lower_mark_eV": -4.5, "upper_mark_eV": -1.9}, "O 2p": {"electrons_per_atom": 5.1, "centre_eV": -2.53, "lower_mark_eV": -4.7, "upper_mark_eV": -0.9}}, "shares_within_0.3_eV_of_the_valence_band_top_percent": {"O 2p": 95, "Cd 4d": 1, "Ti 3d": 1, "Ba 5d": 1, "the rest": 1}, "shares_within_0.3_eV_of_the_conduction_band_bottom_percent": {"Ti 3d": 21, "O 2p": 12, "the rest": 66}, "shares_of_the_highest_filled_state_percent": {"O 2p": 95, "Ti 3d": 2, "Cd 4d": 1, "the rest": 1}, "shares_of_the_lowest_empty_state_percent": {"O 2p": 13, "Ti 3d": 8, "the rest": 78}}, "structure": {"cell": {"a": 3.827, "b": 16.89, "c": 5.297}, "sites": [["Ba", "2a", 0, 0, 0], ["Cd", "4d", 0, 0.2743, 0.4619], ["Ti", "4d", 0, 0.3935, 0.9762], ["O", "2b", 0, 0.5, 0.8551], ["O", "4d", 0, 0.1117, 0.3968], ["O", "4d", 0, 0.2795, 0.8826], ["O", "4d", 0, 0.3975, 0.3132]], "relaxed_in": "r²SCAN", "starting_structure": "a calculated one from the Alexandria database"}, "ground_state": {"method": "r²SCAN", "program": "our DFT code", "energy_above_hull_meV_per_atom": 64, "magnetic_order": "none"}, "notes_on_the_results": {"notes": ["The highest energy at which Ba 5p holds most of the states is −10.48 eV, and the next band begins 2.80 eV above that.", "The rest of the states lies in shells that aren't named, such as most elements' outer s, or in no orbital, as between the atoms. At the conduction-band bottom it is so large that the named shells are a poor description. Most metals' empty p shells aren't projected on, so their neighbours' counts and shares take in part of that weight."]}, "run_times": {"this_property": ["Our DFT code, r²SCAN single point with density of states, 2 runs (12 atoms, 7×7×7 k-mesh, 15×15×15 k-mesh for the density of states): 82 s to 1.7 min each on 16 vCPUs (Intel Xeon).", "Of these, the runs added for the analysis of the shells (methods run: r²SCAN) used 27 vCPU-minutes.", "Of these, the runs added for the analysis of the band edges (methods run: r²SCAN) used 22 vCPU-minutes.", "A calculation may also rest on runs that weren't added for it."]}}